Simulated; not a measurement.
{"formula": "TiIr3Al2", "space_group": "P4/mmm", "property": "electric field gradients and quadrupole couplings", "method": {"name": "r²SCAN", "program": "dft", "known_error": "These runs use's own PAW data, which differ from the ground state's."}, "notes": ["The gradients are for atoms at rest. Vzz is the tensor's principal value of largest size. A coupling is the size of eQVzz/h, for the isotope's tabulated quadrupole moment Q (Stone, IAEA, INDC(NDS)-0833, 2021). A site's number counts its element's sites in the structure's order.", "Spin–orbit coupling is left out, which can move the gradients at and beside Ir. In our tests it moved some heavy elements' by next to nothing, and Bi's in Bi₂Se₃ by over half."], "caution": "Some of these results are doubtful; see the notes after them.", "structure": {"cell": {"a": 2.926, "c": 9.762}, "sites": [["Ti", "1a", 0, 0, 0], ["Ir", "1d", 0.5, 0.5, 0.5], ["Ir", "2h", 0.5, 0.5, 0.1812], ["Al", "2g", 0, 0, 0.34]], "relaxed_in": "r²SCAN", "starting_structure": "a calculated one from the Alexandria database"}, "values": {"sites": {"Ti": {"Vzz_1e21_V_per_m2": -0.77, "asymmetry": 0.0, "isotope": "49Ti", "quadrupole_coupling_size_MHz": 4.63, "highest_NQR_line_MHz": 0.992}, "Ir1": {"Vzz_1e21_V_per_m2": 7.29, "asymmetry": 0.0, "Vzz_axis": "along c", "isotope": "191Ir", "quadrupole_coupling_size_MHz": 144, "highest_NQR_line_MHz": 72.0}, "Ir2": {"Vzz_1e21_V_per_m2": 6.18, "asymmetry": 0.0, "Vzz_axis": "along c", "isotope": "191Ir", "quadrupole_coupling_size_MHz": 122, "highest_NQR_line_MHz": 61.0}, "Al": {"Vzz_1e21_V_per_m2": -0.28, "asymmetry": 0.0, "isotope": "27Al", "quadrupole_coupling_size_MHz": 0.986, "highest_NQR_line_MHz": 0.296}}}, "ground_state": {"method": "r²SCAN", "program": "dft", "energy_above_hull_meV_per_atom": 32, "magnetic_order": "none"}, "notes_on_the_results": {"notes": ["At Ir1, a coarser mesh of k-points changes the gradient by 6%.", "At Ir2, a coarser mesh of k-points changes the gradient by 6%.", "By Löwdin's projections in the DFT code, Ir1's d orbitals hold 8.21 electrons, and dxy + dx²−y² − (dxz + dyz)/2 − dz² is −0.04, with z along the axis of Vzz; Ir2's d orbitals hold 8.09 electrons, and dxy + dx²−y² − (dxz + dyz)/2 − dz² is −0.08, with z along the axis of Vzz. These counts move charge from anions to cations, so they compare only between sites with like neighbours, and to about 0.03 electron. A positive imbalance makes Vzz more positive, but uneven p orbitals, which aren't counted, often outweigh it.", "The gradient at Ir1 and Ir2 is less sure than the known error says.", "At Ti and Al, a coarser mesh of k-points may change the gradient by up to a quarter, or by 0.04 × 10²¹ V/m² where it is small."]}, "run_times": {"this_property": ["r²SCAN single point with electric field gradients (6 atoms, 4,704 k-points): 30 s on 4 vCPUs (Intel Xeon).", "r²SCAN single point with electric field gradients on a coarser k-mesh as a check (6 atoms, 2,250 k-points): 24 s on 4 vCPUs (Intel Xeon).", "r²SCAN single point (6 atoms, 1,014 k-points): 11 s on 4 vCPUs (AMD EPYC).", "Together these used 4.3 vCPU-minutes."]}}